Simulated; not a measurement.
{"formula": "Rb3SiF7", "space_group": "P4/mbm", "property": "refractive index and optical absorption", "method": {"name": "r²SCAN by independent particles, moved to HSE06's gap, without excitons, local fields, phonons or spin–orbit coupling", "program": "dft", "known_error": "In our tests on 54 crystals with direct gaps over 1.2 eV, it missed the refractive index measured below the gap by 3% on average, while Abbe numbers were about a quarter too high, and absorption near the edge was often only half the measured."}, "notes": ["The onsets rest on HSE06's gap, which is too narrow in such halides, and leave out excitons, which lower a real edge and so take back part of that error. In our tests on five, that gap lay from 1.5 eV under the measured edge of absorption to 0.3 above it.", "The remaining notes are on the crystal's structure and ground state.", "The gap of a halide in r²SCAN is typically 25 to 35% too narrow, by our tests."], "structure": {"cell": {"a": 7.882, "c": 5.816}, "sites": [["Rb", "2a", 0, 0, 0], ["Rb", "4h", 0.1926, 0.6926, 0.5], ["Si", "2d", 0, 0.5, 0], ["F", "2b", 0, 0, 0.5], ["F", "4g", 0.1519, 0.6519, 0], ["F", "8k", 0.3929, 0.8929, 0.2076]], "relaxed_in": "r²SCAN", "starting_structure": "a measured one from the Crystallography Open Database"}, "values": {"refractive_index_at_long_wavelengths": 1.42, "electronic_permittivity": 2.02, "refractive_index_at_589_nm": 1.43, "refractive_index_at_589_nm_by_polarisation": {"across c": 1.42, "along c": 1.43}, "birefringence_at_long_wavelengths": 0.003, "birefringence_at_589_nm": 0.003, "abbe_number": 120, "onset_of_direct_absorption_at_1_per_μm_eV": 8.17, "onset_above_band_gap_eV": 0.12, "onset_of_direct_absorption_at_10_per_μm_eV": 10.36, "direct_absorption_at_589_nm_per_μm": 0, "efficiency_of_an_ideal_solar_cell_0.5_μm_thick_by_direct_absorption_percent": 0.0}, "ground_state": {"method": "r²SCAN", "program": "dft", "energy_above_hull_meV_per_atom": 0, "magnetic_order": "none"}, "notes_on_the_results": {"notes": ["Every transition is moved up by 1.24 eV, which makes the least direct gap 8.06 eV, as in HSE06. That is also its band gap.", "The transition across r²SCAN's least direct gap, at Γ, is weak: its Kane energy 2|p|²/m is 0.85 eV, as a mean over polarisations (1.3 across c and 0.00 along c). That is summed over the 2 transitions within about 0.03 eV of the lowest. The first transition at that point whose mean Kane energy is 1 eV or more lies 2.09 eV higher.", "The polarisations' onsets lie close together: their spread, from where one reaches 1 per μm to where all do, is 0.02 eV.", "Up to 15 eV, the mean ε₂, smoothed, has peaks of 0.96 at 11.5 eV and 1.4 at 13.3 eV."]}, "run_times": {"this_property": ["HSE06 single point with band energies (22 atoms, 16 k-points, bands at 1 k-point): 21 s on 16 vCPUs (AMD EPYC).", "r²SCAN single point with independent-particle optics, 2 runs (22 atoms, 48 k-points): 23 s (1 k-point for the optics, 54 empty bands) and 6.0 min (85 empty bands) on 4 vCPUs (AMD EPYC).", "Together these used 31 vCPU-minutes."]}}